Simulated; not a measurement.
{"formula": "Tl3Bi2ScSe6", "space_group": "C2/m", "property": "Bader charges", "method": {"name": "r²SCAN+rVV10, with Bader's analysis of the density", "program": "our DFT code", "known_error": "In our tests on over 100 crystals, our DFT code's and VASP's mean charges of an element differed by 0.01 e in the median, and by about 0.3 e at most, in perchlorates, where our DFT code's match a calculation with all the electrons."}, "notes": ["A Bader charge is not an oxidation state: in a salt it's usually smaller, and in an alloy it also counts how the atoms share the space.", "Our own script averages the atoms' charges, and gives any maximum of the density on a bond between two like atoms of a non-metal or metalloid to those atoms.", "The values leave out spin–orbit coupling.", "The remaining notes are on the crystal's structure and ground state.", "The ground state's two gaps alone don't show whether spin–orbit coupling has inverted the bands.", "Without spin–orbit coupling, the gap in r²SCAN+rVV10 of a compound of Pb, Bi or Po can be far wider than the real one, as it is in PbTe and Bi₂Te₃.", "With spin–orbit coupling a gap in r²SCAN+rVV10 is usually too narrow, unless the bands are inverted, so it needn't be nearer the real one than the gap without."], "structure": {"cell": {"a": 7.198, "b": 12.445, "c": 7.941, "beta": 107.51}, "sites": [["Tl", "2a", 0, 0, 0], ["Tl", "4g", 0, 0.3288, 0], ["Bi", "4h", 0, 0.1662, 0.5], ["Sc", "2d", 0, 0.5, 0.5], ["Se", "4i", 0.2571, 0, 0.7112], ["Se", "8j", 0.2256, 0.3432, 0.7074]], "relaxed_in": "r²SCAN+rVV10", "starting_structure": "a calculated one from the Alexandria database"}, "values": {"mean_charges_e": {"Tl": 0.56, "Bi": 1.16, "Sc": 1.8, "Se": -0.97}, "mean_basin_volumes_Å3": {"Tl": 30.2, "Bi": 23.5, "Sc": 11.2, "Se": 31.7}}, "ground_state": {"method": "r²SCAN+rVV10", "program": "our DFT code", "energy_above_hull_meV_per_atom": 4, "magnetic_order": "none"}, "run_times": {"this_property": ["Our DFT code, r²SCAN+rVV10 single point with Bader charges (12 atoms, 108 k-points): 23 s on 16 vCPUs (Intel Xeon)."]}}